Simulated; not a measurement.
{"formula": "AsTe2", "space_group": "Pnma", "property": "orbital make-up of the electronic states", "method": {"name": "r²SCAN+rVV10, with Löwdin's projections of the states", "program": "our DFT code", "known_error": "In our tests on 61 crystals, our DFT code and VASP agreed within 0.05 eV on a centre and 1 point on a share nine times in ten, but another choice of orbitals often changes a share by 10 to 60% of itself, and typically moves a centre by 0.1 eV, or by 0.3 for an early metal's d and 0.7 for a metal's p."}, "notes": ["Our DFT code projects the states on free atoms' orbitals, made orthogonal by Löwdin's method, and our own script averages over energy, so counts and shares are approximate.", "A shell's centre is the mean energy of the middle 80% of its filled states, over all its element's atoms, and its marks are the means around their 10% and 90% points. Its count includes its share of the bonds, so a formally empty shell has one too.", "Energies are from the Fermi level, and states are counted down to −17 eV. A shell may have gaps between its marks, so its centre is a mean and needn't be a level. Weight in a distant band can pull a mark far out, and the centre too.", "Densities of states are of both spins, and are converged to about 5%, except beside narrow peaks and in dips. Those at the Fermi level are averaged over about 0.1 eV, so beside a steep edge they take in its tail.", "The rest of the states lies in shells that aren't named, such as most elements' outer s, or in no orbital, as between the atoms.", "These states are calculated without spin–orbit coupling, which would split Te 5p."], "structure": {"cell": {"a": 8.351, "b": 4.165, "c": 10.046}, "sites": [["As", "4c", 0.1619, 0.25, 0.0888], ["Te", "4c", 0.0625, 0.25, 0.8439], ["Te", "4c", 0.127, 0.25, 0.462]], "relaxed_in": "r²SCAN+rVV10", "starting_structure": "a calculated one from the Alexandria database"}, "values": {"filled_shells": {"As 4s": {"electrons_per_atom": 1.9, "centre_eV": -10.75, "lower_mark_eV": -14.0, "upper_mark_eV": -4.2}, "As 4p": {"electrons_per_atom": 3.1, "centre_eV": -3.88, "lower_mark_eV": -9.1, "upper_mark_eV": -1.3}, "Te 5s": {"electrons_per_atom": 1.9, "centre_eV": -11.28, "lower_mark_eV": -13.6, "upper_mark_eV": -6.8}, "Te 5p": {"electrons_per_atom": 4.0, "centre_eV": -3.02, "lower_mark_eV": -6.9, "upper_mark_eV": -0.8}}, "states_at_the_fermi_level_per_eV_per_atom": 0.31, "mean_states_per_eV_per_atom_in_ranges_from_the_fermi_level": {"−1.5 to 0 eV": 0.54, "−0.3 to 0 eV": 0.35, "0 to 0.3 eV": 0.31, "0 to 1.5 eV": 0.34}, "shares_at_the_fermi_level_percent": {"Te 5p": 68, "As 4p": 22, "Te 5s": 4, "As 4s": 2, "the rest": 3}, "states_at_the_fermi_level_per_eV_per_atom_of_its_element": {"As 4s": 0.021, "As 4p": 0.21, "Te 5s": 0.017, "Te 5p": 0.32}}, "ground_state": {"method": "r²SCAN+rVV10", "program": "our DFT code", "energy_above_hull_meV_per_atom": 95, "magnetic_order": "none"}, "notes_on_the_results": {"notes": ["Within 1.5 eV of the Fermi level the density of states, per eV and atom and averaged over about 0.1 eV, is highest (0.72) at −1.35 eV. Within 1.5 eV of the Fermi level it is lowest (0.29) at +0.75 eV.", "The remaining notes are on the crystal's structure and ground state.", "Another structure of this formula, one built by analogy with a form of AsS₂, in space group P2_1, whose strongest bonds, judged by their lengths, form chains, lies 47 meV per atom below the crystal."]}, "run_times": {"this_property": ["Our DFT code, r²SCAN+rVV10 single point with density of states (12 atoms, 180 k-points, 896-point k-mesh for the density of states): 54 s on 16 vCPUs (Intel Xeon)."]}}